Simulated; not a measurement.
{"material": "amorphous Ge₂₁In₁₉Te₆₀", "family": "selector and phase-change alloys", "design": {"base": "Te", "second": "In", "second_percent": 19, "third": "Ge", "third_percent": 21, "fourth": null, "fourth_percent": 0}, "nominal_atomic_percent": {"Ge": 21.0, "In": 19.0, "Te": 60.0}, "method": "One cell of this glass, which learned potentials quenched from the melt and DFT then relaxed. One cell's values scatter about the glass's. The melts were cooled under a load, which was chosen to bring six trial glasses near their measured densities. So fast a quench leaves more disorder than a real glass has, and the composition may really crystallise or unmix. VASP then calculated the cells in r²SCAN+rVV10 at one k-point, without spin. A cell counts as relaxed if no force is over 0.15 eV/Å. A learned potential proposes how the ions follow a strain or a field, and directions in which it slides are pinned. That can leave one cell's modulus a fifth too high. The moduli are Voigt's averages, an upper bound. Neighbours are counted within 0.4 Å of the sum of their covalent radii but not across four-membered rings, and their means are over the atoms. The mean bond length averages each kind of bond's median. The formation energy is from the elements' crystals and molecules, whose runs had their own cutoff and k-meshes, with no correction. The electrons' responses are plain r²SCAN's. The spectrum is of independent electrons on a finer mesh, with the empty bands raised by HSE06's shift. Tauc's line is fitted where α is 100,000 to 400,000 per cm. The index is at 1550 nm, from that spectrum alone. The index leaves out the defects' absorption, below the Tauc gap or under 0.25 eV in r²SCAN. A nearly gapless cell's index can be a fifth from the others'.", "check_against_measurements": {"summary": "Against measurements on chalcogenide films and glasses, this method's mean error, and its root-mean-square error in a change, were: density 3% low and 4% (32 cases, and 1 with no value); Young's modulus 14% low and 20% (32 cases); index 7% high and 11% (18 cases); dielectric constant κ 4% high and 24% (8 cases, and 2 with no value); Tauc gap 22% low and 29% (27 cases). Over amorphous materials of all sorts, they were 1% high and 2% for 50 bond lengths, and 1% high and 13% for 53 coordination numbers. Between like materials the Tauc gap did no better than predicting no change. There were too few cases to judge dielectric constant κ. No formation energy or thermal conductivity was compared.", "properties": {"density": {"bar": "met", "least_change_taken_as_resolved": "10%"}, "Young's modulus": {"bar": "missed, with an error in a change of 20%, against a bar of 13% and 44% for predicting no change", "least_change_taken_as_resolved": "22%"}, "refractive index": {"bar": "missed, with an error in a change of 11%, against a bar of 3.5% and 22% for predicting no change", "least_change_taken_as_resolved": "13%"}, "mean bond length": {"bar": "missed, with an error in a change of 2.7% among films, against a bar of 2% and 22% for predicting no change", "least_change_taken_as_resolved": "4%"}, "mean coordination number": {"bar": "missed, with an error in a change of 13% (15% among films), against a bar of 10% and 69% for predicting no change", "least_change_taken_as_resolved": "17%"}}, "failed": {"Tauc gap, between like materials": "an error in a change of 29%, against a bar of 9% and 24% for predicting no change"}}, "atoms_in_the_cell": {"Ge": 21, "In": 20, "Te": 61}, "density_g_per_cm3": 5.588, "youngs_modulus_gpa": 23.061, "mean_coordination": 3.02, "mean_bond_length_angstrom": 2.812, "formation_energy_ev_per_atom": -0.118, "static_dielectric_constant": 25.44, "refractive_index": 4.135, "tauc_gap_ev": 0.654, "bulk_modulus_gpa": 17.603, "shear_modulus_gpa": 8.997, "electronic_dielectric_constant": 13.698, "hse06_gap_between_levels_at_gamma_ev": 0.624, "failures": [], "structure_from_the_learned_potential": {"cubic_cell_side_angstrom": 14.968, "positions_angstrom": {"Ge": [[2.797, 8.337, 5.851], [5.919, 7.933, 7.877], [5.261, 3.402, 2.669], [14.164, 13.76, 2.523], [13.258, 2.579, 4.251], [3.998, 11.506, 14.895], [9.803, 0.453, 8.348], [1.997, 1.76, 6.077], [10.875, 6.941, 13.14], [4.142, 7.626, 0.431], [3.574, 5.895, 9.517], [9.695, 9.661, 0.175], [1.967, 7.697, 9.126], [11.091, 9.666, 11.511], [4.379, 0.149, 14.672], [10.984, 11.707, 0.727], [7.752, 2.343, 0.349], [5.74, 13.781, 11.878], [10.524, 3.086, 12.37], [12.123, 3.224, 7.708], [12.365, 7.541, 6.473]], "In": [[11.465, 0.675, 0.684], [13.161, 6.253, 10.457], [2.111, 13.107, 11.255], [0.756, 2.27, 13.339], [11.627, 11.046, 4.103], [3.266, 12.42, 5.561], [6.762, 4.08, 6.611], [1.392, 8.543, 2.684], [14.73, 0.461, 8.996], [6.161, 3.18, 12.096], [3.241, 0.193, 3.092], [7.264, 12.403, 8.477], [6.311, 6.988, 3.58], [1.22, 4.439, 2.251], [7.53, 5.199, 9.832], [6.254, 14.615, 5.831], [13.092, 13.5, 12.55], [13.046, 6.531, 1.657], [8.477, 9.995, 6.206], [14.269, 10.733, 10.024]], "Te": [[6.174, 12.897, 14.421], [10.214, 3.175, 0.551], [1.307, 10.53, 4.846], [3.977, 4.44, 13.292], [4.455, 1.975, 5.245], [12.565, 12.191, 6.426], [2.175, 4.344, 11.112], [6.012, 2.839, 9.361], [8.435, 6.214, 7.449], [11.691, 11.902, 10.321], [13.439, 3.719, 1.69], [2.761, 2.27, 1.209], [10.412, 8.572, 4.78], [6.291, 4.513, 0.365], [1.139, 14.508, 4.955], [14.186, 4.224, 8.861], [10.497, 13.538, 13.887], [8.3, 1.537, 6.286], [10.12, 2.982, 9.379], [5.962, 9.24, 5.152], [3.717, 9.696, 13.043], [3.498, 6.324, 2.925], [2.345, 13.444, 0.523], [13.411, 1.036, 11.376], [13.818, 9.781, 7.171], [3.967, 9.889, 1.947], [5.512, 7.102, 10.706], [6.86, 7.605, 0.82], [0.678, 7.029, 7.004], [0.283, 8.19, 11.084], [11.85, 0.03, 3.411], [12.837, 0.825, 6.953], [8.528, 5.003, 12.431], [4.652, 13.449, 7.916], [10.379, 7.103, 0.907], [13.338, 11.166, 1.755], [14.144, 0.073, 0.082], [5.206, 13.109, 3.606], [4.133, 5.454, 6.986], [13.941, 7.462, 4.115], [8.748, 9.726, 12.702], [7.583, 4.58, 3.897], [7.683, 10.209, 1.738], [3.386, 0.517, 12.07], [0.244, 11.68, 12.798], [12.66, 4.875, 12.913], [10.931, 7.761, 9.711], [3.413, 9.622, 8.152], [12.742, 9.029, 13.373], [0.543, 7.072, 0.375], [7.633, 1.012, 13.087], [11.436, 4.223, 5.405], [2.198, 1.803, 8.618], [7.903, 9.746, 8.974], [0.691, 3.847, 5.123], [8.709, 12.814, 6.083], [9.613, 12.604, 2.765], [8.35, 14.1, 10.348], [0.867, 12.794, 8.728], [6.767, 1.059, 2.312], [4.46, 11.447, 10.996]]}}, "structure_relaxed_by_dft": {"cubic_cell_side_angstrom": 15.108, "positions_angstrom": {"Ge": [[2.71, 8.279, 5.925], [5.916, 7.981, 7.965], [5.395, 3.479, 2.64], [14.409, 13.921, 2.499], [13.483, 2.652, 4.507], [4.067, 11.619, 15.01], [9.836, 0.435, 8.411], [2.056, 1.866, 6.045], [10.997, 7.046, 13.258], [4.194, 7.756, 0.475], [3.636, 5.892, 9.686], [9.83, 9.758, 0.207], [2.024, 7.722, 9.281], [11.183, 9.777, 11.635], [4.376, 0.192, 14.624], [11.165, 11.772, 0.797], [7.807, 2.231, 0.343], [5.672, 13.937, 11.779], [10.606, 3.135, 12.542], [12.198, 3.246, 7.874], [12.501, 7.622, 6.378]], "In": [[11.731, 0.666, 0.74], [13.35, 6.305, 10.632], [2.065, 13.216, 11.363], [0.82, 2.318, 13.42], [11.756, 11.232, 4.209], [3.125, 12.541, 5.652], [6.825, 4.137, 6.631], [1.492, 8.547, 2.681], [14.86, 0.508, 9.073], [6.338, 3.219, 12.258], [3.323, 0.194, 2.988], [7.263, 12.481, 8.524], [6.343, 7.096, 3.54], [1.126, 4.344, 2.221], [7.563, 5.336, 9.911], [6.237, 14.752, 5.907], [13.15, 13.611, 12.509], [13.176, 6.559, 1.676], [8.524, 10.029, 6.279], [14.363, 10.801, 10.08]], "Te": [[6.169, 13.088, 14.357], [10.268, 3.067, 0.55], [1.248, 10.527, 4.836], [4.115, 4.488, 13.416], [4.529, 1.993, 5.221], [12.767, 12.342, 6.519], [2.175, 4.433, 11.334], [5.974, 2.999, 9.524], [8.522, 6.277, 7.501], [11.753, 11.991, 10.345], [13.437, 3.739, 1.889], [2.858, 2.354, 1.139], [10.521, 8.722, 4.757], [6.524, 4.491, 0.333], [1.151, 14.75, 4.889], [14.306, 4.238, 9.015], [10.721, 13.607, 14.094], [8.309, 1.539, 6.39], [10.161, 2.958, 9.514], [5.988, 9.292, 5.218], [3.671, 9.792, 13.199], [3.603, 6.354, 2.884], [2.427, 13.577, 0.466], [13.535, 1.069, 11.487], [13.978, 9.857, 7.241], [4.005, 10.05, 1.962], [5.555, 7.252, 10.813], [6.917, 7.749, 0.78], [0.583, 7.114, 7.232], [0.313, 8.291, 11.219], [12.12, 15.072, 3.43], [12.912, 0.844, 7.072], [8.649, 5.099, 12.518], [4.63, 13.542, 7.988], [10.491, 7.186, 0.917], [13.472, 11.208, 1.839], [14.415, 0.166, 0.087], [5.163, 13.176, 3.724], [4.205, 5.535, 7.115], [14.15, 7.487, 4.128], [8.848, 9.76, 12.866], [7.652, 4.681, 3.926], [7.82, 10.368, 1.777], [3.233, 0.57, 12.097], [0.146, 11.788, 12.874], [12.767, 4.947, 13.102], [11.065, 7.797, 9.905], [3.425, 9.661, 8.167], [12.857, 9.165, 13.503], [0.661, 6.857, 0.434], [7.757, 0.955, 13.184], [11.546, 4.278, 5.566], [2.203, 1.83, 8.598], [7.924, 9.824, 9.073], [0.882, 4.057, 5.145], [8.723, 12.874, 6.125], [9.688, 12.642, 2.769], [8.295, 14.247, 10.4], [0.808, 12.943, 8.821], [6.732, 1.047, 2.34], [4.389, 11.497, 11.091]]}}, "run_times": ["melt and quench on a learned NEP in LAMMPS, and an anneal on PET-MAD-S 1.6, 6 runs (98 to 102 atoms): 1,149 to 1,501 s each on 4 vCPUs (AMD EPYC).", "r²SCAN+rVV10 relaxation in VASP, 6 runs (98 to 102 atoms): 688 to 1,248 s each on 16 vCPUs (AMD EPYC).", "r²SCAN response to a field in VASP, 4 runs (98 to 102 atoms): 1,541 to 4,514 s each on 16 vCPUs (AMD EPYC, Intel Xeon).", "r²SCAN+rVV10 force constants in VASP, 4 runs (98 to 102 atoms): 732 to 1,401 s each on 16 vCPUs (AMD EPYC).", "r²SCAN+rVV10 elastic constants in VASP, 6 runs (98 to 102 atoms): 942 to 1,677 s each on 16 vCPUs (AMD EPYC, Intel Xeon).", "HSE06 levels in VASP, 4 runs (98 to 102 atoms): 149 to 462 s each on 16 vCPUs (AMD EPYC, Intel Xeon).", "r²SCAN optical spectrum in VASP, 4 runs (98 to 102 atoms): 541 to 654 s each on 16 vCPUs (AMD EPYC)."]}